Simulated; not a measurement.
{"formula": "Ba4PdSi3", "space_group": "Pmm2", "property": "orbital make-up of the electronic states", "method": {"name": "r²SCAN, with Löwdin's projections of the states", "program": "our DFT code", "known_error": "In our tests on 61 crystals, our DFT code and VASP agreed within 0.05 eV on a centre and 1 point on a share nine times in ten, but another choice of orbitals often changes a share by 10 to 60% of itself, and typically moves a centre by 0.1 eV, or by 0.3 for an early metal's d and 0.7 for a metal's p."}, "notes": ["Our DFT code projects the states on free atoms' orbitals, made orthogonal by Löwdin's method, and our own script averages over energy, so counts and shares are approximate.", "A shell's centre is the mean energy of the middle 80% of its filled states, over all its element's atoms, and its marks are the means around their 10% and 90% points. Its count includes its share of the bonds, so a formally empty shell has one too.", "Energies are from the Fermi level, and states are counted down to −12 eV, or −17 for Ba 5p and Si 3p. A shell may have gaps between its marks, so its centre is a mean and needn't be a level. Weight in a distant band can pull a mark far out, and the centre too.", "Densities of states are of both spins, and are converged to about 5%, except beside narrow peaks and in dips. Those at the Fermi level are averaged over about 0.1 eV, so beside a steep edge they take in its tail.", "The rest of the states lies in shells that aren't named, such as most elements' outer s, or in no orbital, as between the atoms. Most metals' empty p shells aren't projected on, so their neighbours' counts and shares take in part of that weight.", "The empty d shell of Ba is projected on for the shares, and not for the counts.", "The d shell of Ba is wide enough to take in part of the neighbours' states, so its weight at the Fermi level can be too high.", "These states are calculated without spin–orbit coupling, which would split Ba 5p."], "structure": {"cell": {"a": 4.311, "b": 5.056, "c": 11.732}, "sites": [["Ba", "1a", 0, 0, 0], ["Ba", "1b", 0, 0.5, 0.498], ["Ba", "1c", 0.5, 0, 0.7159], ["Ba", "1d", 0.5, 0.5, 0.2156], ["Pd", "1a", 0, 0, 0.3096], ["Si", "1b", 0, 0.5, 0.8002], ["Si", "1c", 0.5, 0, 0.4013], ["Si", "1d", 0.5, 0.5, 0.9158]], "relaxed_in": "r²SCAN", "starting_structure": "a calculated one from the Alexandria database"}, "values": {"filled_shells": {"Ba 5p": {"electrons_per_atom": 6.0, "centre_eV": -14.2, "lower_mark_eV": -14.6, "upper_mark_eV": -13.9}, "Pd 4d": {"electrons_per_atom": 9.5, "centre_eV": -3.27, "lower_mark_eV": -4.0, "upper_mark_eV": -2.3}, "Si 3p": {"electrons_per_atom": 3.6, "centre_eV": -2.12, "lower_mark_eV": -5.8, "upper_mark_eV": -0.6}}, "states_at_the_fermi_level_per_eV_per_atom": 0.44, "mean_states_per_eV_per_atom_in_ranges_from_the_fermi_level": {"−1.5 to 0 eV": 0.56, "−0.3 to 0 eV": 0.36, "0 to 0.3 eV": 0.61, "0 to 1.5 eV": 0.87}, "shares_at_the_fermi_level_percent": {"Ba 5d": 62, "Si 3p": 18, "Pd 4d": 5, "the rest": 15}, "states_at_the_fermi_level_per_eV_per_atom_of_its_element": {"Ba 5d": 0.55, "Pd 4d": 0.18, "Si 3p": 0.22}}, "ground_state": {"method": "r²SCAN", "program": "our DFT code", "energy_above_hull_meV_per_atom": 77, "magnetic_order": "none"}, "notes_on_the_results": {"notes": ["Within 1.5 eV of the Fermi level the density of states, per eV and atom and averaged over about 0.1 eV, is highest (1.06) at +0.85 eV. Within 1.5 eV of the Fermi level it is lowest (0.33) at −0.25 eV."]}, "run_times": {"this_property": ["Our DFT code, r²SCAN single point with density of states, 2 runs (8 atoms, 168 k-points, 1,170-point k-mesh for the density of states): 39 to 42 s each on 16 vCPUs (AMD EPYC).", "Of these, the runs added for the analysis of the shells (methods run: r²SCAN) used 11 vCPU-minutes.", "Of these, the runs added for the analysis of the Fermi level (methods run: r²SCAN) used 10 vCPU-minutes.", "A calculation may also rest on runs that weren't added for it."]}}